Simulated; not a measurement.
{"formula": "ZrZnSi", "space_group": "Pnma", "property": "Bader charges", "method": {"name": "r²SCAN, with Bader's analysis of the density", "program": "our DFT code", "known_error": "In our tests on over 100 crystals, our DFT code's and VASP's mean charges of an element differed by 0.01 e in the median, and by about 0.3 e at most, in perchlorates, where our DFT code's match a calculation with all the electrons."}, "notes": ["A Bader charge is not an oxidation state: in a salt it's usually smaller, and in an alloy it also counts how the atoms share the space.", "Our own script averages the atoms' charges, and gives any maximum of the density on a bond between two like atoms of a non-metal or metalloid to those atoms.", "Electrons between the atoms, as in an electride, count as an atom's unless the density has a maximum there."], "values": {"mean_charges_e": {"Zr": 1.37, "Zn": -0.26, "Si": -1.11}, "mean_basin_volumes_Å3": {"Zr": 14.9, "Zn": 14.6, "Si": 19.4}}, "structure": {"cell": {"a": 6.531, "b": 3.894, "c": 7.687}, "sites": [["Zr", "4c", 0.0108, 0.25, 0.1769], ["Zn", "4c", 0.1726, 0.25, 0.5803], ["Si", "4c", 0.2824, 0.25, 0.8909]], "relaxed_in": "r²SCAN", "starting_structure": "a calculated one from the Open Quantum Materials Database"}, "ground_state": {"method": "r²SCAN", "program": "our DFT code", "energy_above_hull_meV_per_atom": 32, "magnetic_order": "none"}, "run_times": {"this_property": ["Our DFT code, r²SCAN single point with Bader charges (12 atoms, 480 k-points): 9 s on 16 vCPUs (AMD EPYC)."]}}